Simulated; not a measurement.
{"formula": "Cu(NH3)Cl", "space_group": "I2_13", "property": "band gap", "method": {"name": "HSE06, without phonons or spin–orbit coupling, but for the values that name the coupling", "program": "dft", "known_error": "In our tests on 80 compounds of Cu or Ag, HSE06 missed the measured gap by 0.35 eV on average, and was usually too narrow."}, "notes": ["HSE06's band edges were sought on its k-mesh, at points where the ground state's bands lie at or near their edges, and where its own levels pointed to a narrower gap. So a place that symmetry doesn't fix is usually taken from those bands, and is only rough.", "Coordinates of k are in the reciprocal axes of the conventional cell.", "The remaining notes are on the crystal's structure and ground state.", "r²SCAN binds monovalent Cu in halides too weakly against divalent Cu and the metal, by 0.3 to 0.5 eV for each Cu atom in our tests against measurement. So it makes the real CuCl, CuBr and CuI unstable, and halides with less Cu too stable."], "caution": "The crystal's structure or ground state is in some doubt; see the notes after the results.", "structure": {"cell": {"a": 8.26}, "sites": [["Cu", "8a", 0.3718, 0.3718, 0.3718], ["N", "8a", 0.2404, 0.2404, 0.2404], ["H", "24c", 0.1609, 0.3075, 0.1732], ["Cl", "8a", 0.0183, 0.0183, 0.0183]], "relaxed_in": "r²SCAN+rVV10", "starting_structure": "a measured one from the Crystallography Open Database"}, "values": {"band_gap_eV": 3.66, "gap_type": "indirect", "valence_top_at": "H", "conduction_bottom_at": "Γ", "least_direct_gap_eV": 4.5, "least_direct_gap_at": "near k = (0.11, 0, 0)", "band_gap_with_spin_orbit_eV": 3.65}, "ground_state": {"method": "r²SCAN+rVV10", "program": "dft", "energy_above_hull_meV_per_atom": 50, "band_gap_eV": 2.46, "magnetic_order": "none"}, "notes_on_the_results": {"notes": ["The gap with spin–orbit coupling is HSE06's, less the 0.01 eV that the coupling takes from the gap in r²SCAN on this structure.", "The remaining notes are on the crystal's structure and ground state.", "Its volume ends 5% smaller than in the measured structure from which it began, which is beyond the usual error."]}, "run_times": {"this_property": ["HSE06 single point with band energies (24 atoms, 32 k-points, bands at 1 k-point): 15 s on 16 vCPUs (AMD EPYC).", "r²SCAN single point, 2 runs (24 atoms): 8 s (32 k-points) and 9 s (6×6×6 k-mesh) on 4 vCPUs.", "r²SCAN single point with band energies, 3 runs (24 atoms, 32 k-points): from 6 s (bands at 4 k-points) to 16 s (bands at 21 k-points) on 4 vCPUs (Intel Xeon), summing to 36 s.", "r²SCAN+SOC single point with band energies (24 atoms, 32 k-points, with a search for the band edges over many further k-points): 24 s on 16 vCPUs (AMD EPYC).", "Together these used 14 vCPU-minutes.", "Of these, the runs added for a study of the band edges with spin–orbit coupling (methods run: r²SCAN, r²SCAN+SOC) used 9.9 vCPU-minutes.", "A calculation may also rest on runs that weren't added for it."]}}